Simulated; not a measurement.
{"formula": "Na2BaTa2O7", "space_group": "I4/mmm", "property": "spin–orbit splittings at the band edges", "method": {"name": "r²SCAN with spin–orbit coupling", "program": "dft", "known_error": "In our tests on 11 semiconductors with no atom heavier than tellurium, r²SCAN's split-off energies were typically 5% under the measured ones (in Carrier and Wei, arXiv:cond-mat/0403409), while its gaps are usually too narrow, and its spin splittings have had only one test against measurement (Sakano et al., arXiv:1205.3005)."}, "notes": ["The bands, and so the gap, were made self-consistent with spin–orbit coupling, with no atom moved.", "The crystal has an inversion, which with time reversal keeps every level twofold, so no band's spins are split.", "Coordinates of k are in the reciprocal axes of the conventional cell.", "The remaining notes are on the crystal's structure and ground state.", "The gap in r²SCAN is typically 20 to 30% too narrow, by our tests."], "structure": {"cell": {"a": 3.986, "c": 20.611}, "sites": [["Na", "4e", 0, 0, 0.1957], ["Ba", "2a", 0, 0, 0], ["Ta", "4e", 0, 0, 0.3935], ["O", "2b", 0, 0, 0.5], ["O", "4e", 0, 0, 0.3047], ["O", "8g", 0, 0.5, 0.0984]], "relaxed_in": "r²SCAN", "starting_structure": "a calculated one, made by putting other elements into a structure from the Materials Project or the Crystallography Open Database and relaxing it with the learned potential PET-OMat"}, "values": {"r²SCAN_gap_without_the_coupling_eV": 2.55, "r²SCAN_gap_with_the_coupling_eV": 2.54, "valence_top_at": "near k = (0.5, 0.5, 0.01)", "conduction_bottom_at": "Γ", "valence_spin_splitting_meV": 0, "valence_spin_splitting_coefficient_α_eV_Å": 0, "conduction_spin_splitting_meV": 0, "conduction_spin_splitting_coefficient_α_eV_Å": 0}, "ground_state": {"method": "r²SCAN", "program": "dft", "energy_above_hull_meV_per_atom": 27, "magnetic_order": "none"}, "notes_on_the_results": {"notes": ["Without the coupling, neither edge is a threefold level that lies clear of the other bands, so no split-off energy is given."]}, "run_times": {"this_property": ["r²SCAN+SOC single point with band energies (12 atoms, 64 k-points, with a search for the band edges over many further k-points): 11 s on 16 vCPUs (AMD EPYC)."]}}